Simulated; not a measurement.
{"formula": "NiPtAl2", "space_group": "Fm-3m", "property": "relaxed structure and formation energy", "method": {"name": "r²SCAN", "program": "our DFT code", "known_error": "On alloys and other crystals with few anions or none in our tests, it missed measured formation enthalpies by 0.05 eV per atom and volumes by 1.5% on average. Its competing phases and elements may have used any of our builds. Put on one zero, their energies agreed within 0.13 meV per atom in nine of ten, but about one magnetic run in fifty ended in another state."}, "notes": ["A learned potential took the relaxation's first steps, and DFT finished it. No distortion of lower symmetry was looked for, except any that an order of spins or orbitals brings, so the crystal may be unstable against one.", "The values with spin–orbit coupling rest on a further run, with no atom moved. All the others leave it out. In our tests on six compounds, our DFT code and VASP differed by 0.01 eV per atom on average in the coupling's effect on the formation energy.", "The hull is built from a list of measured and predicted phases of these elements, in the same method. Most of those were relaxed by a learned potential and then loosely by DFT, which in a few left the potential's cell as it was.", "In our tests the cohesive energies of 22 transition metals missed by 0.4 eV per atom on average, and a compound carries its elements' errors in proportion.", "The states at the Fermi level are averaged over about 0.1 eV.", "The formation energy is relative to ferromagnetic fcc Ni, fcc Pt and fcc Al."], "values": {"formation_energy_eV_per_atom": -0.853, "energy_above_hull_meV_per_atom": 40, "cohesive_energy_eV_per_atom": 5.23, "band_gap_eV": 0.0, "states_at_fermi_level_per_eV_per_atom": 0.37, "unenhanced_sommerfeld_coefficient_mJ_per_K2_per_mol_of_atoms": 0.86, "density_g_per_cm3": 9.71, "volume_Å3_per_atom": 13.16, "magnetic_order": "none", "formation_energy_with_spin_orbit_eV_per_atom": -0.842, "band_gap_with_spin_orbit_eV": 0.0, "states_at_fermi_level_with_spin_orbit_per_eV_per_atom": 0.37, "dimensions_of_bonding": 3, "is_polar": false, "nearest_neighbours_Å": {"Ni–Al": 2.58, "Pt–Al": 2.58}, "neighbours": {"Ni": "8 Al at 2.58 Å and 6 Pt at 2.97 Å", "Pt": "8 Al at 2.58 Å and 6 Ni at 2.97 Å", "Al": "4 Ni at 2.58 Å, 4 Pt at 2.58 Å and 6 Al at 2.97 Å"}, "lowest_mixture_of_other_formulas": [{"formula": "NiAl", "space_group": "Pm-3m", "share_of_atoms": 0.5, "formation_energy_eV_per_atom": -0.676, "structure_is_from": "the Materials Project"}, {"formula": "PtAl", "space_group": "P2_13", "share_of_atoms": 0.5, "formation_energy_eV_per_atom": -1.11, "structure_is_from": "the Materials Project"}], "energy_above_that_mixture_meV_per_atom": 40}, "structure": {"cell": {"a": 5.949}, "sites": [["Ni", "4a", 0, 0, 0], ["Pt", "4b", 0.5, 0.5, 0.5], ["Al", "8c", 0.25, 0.25, 0.25]], "relaxed_in": "r²SCAN", "before_relaxation": {"source": "a calculated one from the Alexandria database", "space_group": "Fm-3m", "cell": {"a": 6.003}, "sites": [["Ni", "4a", 0, 0, 0], ["Pt", "4b", 0.5, 0.5, 0.5], ["Al", "8c", 0.25, 0.25, 0.25]]}}, "notes_on_the_results": {"notes": ["Another structure of this formula, one from the Materials Project in space group P4/mmm, lies 24 meV per atom above the crystal.", "The relaxed crystal is itself among the listed phases, one from Alexandria.", "No lower state came from starting with parallel or opposed spins."]}, "run_times": {"relaxation_and_ground_state": ["The learned potential PET-OMat, first guess at the structure, which DFT may not use (4 atoms): 8 s on 4 vCPUs (AMD EPYC).", "Our DFT code, r²SCAN single point, 8 runs: from 5 s (4 atoms, 9×9×9 k-mesh, light settings) to 17 s (8 atoms, 432 k-points, spin-polarised, light settings) on 4 vCPUs (Intel Xeon), summing to 69 s.", "Our DFT code, r²SCAN relaxation, 2 runs (4 atoms, 5 steps): 5 s (9×9×9 k-mesh) and 15 s (16×16×16 k-mesh) on 4 vCPUs (Intel Xeon).", "Our DFT code, r²SCAN single point with band energies (4 atoms, 1,024 k-points, bands at 145 k-points): 9 s on 4 vCPUs (Intel Xeon).", "Our DFT code, r²SCAN single point with density of states (4 atoms, 14×14×14 k-mesh): 14 s on 4 vCPUs (Intel Xeon).", "Our DFT code, r²SCAN+SOC single point with density of states (4 atoms, 14×14×14 k-mesh): 14 s on 16 vCPUs (Intel Xeon).", "Together these used 12 vCPU-minutes."]}}